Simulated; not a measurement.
{"film": "borosilicate glass with four B to 15 Si", "guest": "Mo", "method": "Plane-wave PAW DFT in our DFT code, at Γ, in fixed periodic cells with one added atom of the guest. Many starts were proposed by a learned potential, and r²SCAN found every structure here, with a cutoff of 330 eV, coarse grids and a held total spin. Energies are single points at those structures, with a free spin and the program's search for lower electronic states, in r²SCAN, r²SCAN+rVV10 and PBEsol at 570 eV, and in HSE06 and DD-PBE0 at 510 eV. (The cutoffs are smooth, and the program's warnings quote their upper ends, 10% higher.) Another method may prefer another site, spin or path than r²SCAN's. DD-PBE0 is PBE0 with 1/ε∞ of exact exchange, here 0.47. A full shell with a wide gap was tested for a magnetic state only in r²SCAN. There is no spin–orbit coupling, and no thermal or zero-point term. A cell's highest filled and lowest empty Kohn–Sham levels are given where they lie at the guest, shifted for its images, which can put them outside the gap.", "cells": "The film is modelled by 5 periodic cells, with no surface, which were chosen from 12 for a low energy and a wide gap. Each was built from chosen groups, with no dangling bond, by Wooten, Winer and Weaire's bond switching on our own rough springs, at a chosen 2.12 g/cm³, so its chemistry is assumed, and a deposited film has more defects. The learned potential PET-MAD-S 1.6 then relaxed each, with or without a brief anneal, and kept whichever of 40 or more local disturbances lowered it, and r²SCAN+rVV10 relaxed it to zero stress. This record uses 2 of them.", "check_against_measurements": "We found no measured energy of solution or charge level to check these against. Ten ions' bonds in silica, two silicate glasses and As₂Se₃ were a mean of 3.7% from those in X-ray absorption, and mostly too long, which missed our mark of 3%. The measured ions have compensating charges nearby, which these lack, and six are in a glass of another composition.", "known_errors": "Cells scatter by a median 0.14 eV, and in 10 trials another seed's first search moved the stablest energy by a mean of 0.15 eV (each about 6% of a typical one), and at worst by 0.65 eV. In cells four times as large, 9 energies at charge +1 moved by a mean of 0.02 eV (about 1%), 16 at +2 by 0.10 eV (2%), and 10 at higher charges by 0.25 eV (5%), and at worst by 0.53 eV. About a tenth of charged sites have a potential that is centred away from the guest, and can be further off. VASP's r²SCAN, at the same structures, differed from 21 energies of solution by a mean of 0.04 eV (1.5%). A search twice as hard found a site over 0.1 eV lower for 16 of 81 charges, and ended that much higher for 3. Real films have rarer and deeper sites, and other defects, than a few small cells do, and their density may differ.", "film_alone": {"atoms_in_a_cell": {"Si": 30, "B": 8, "O": 72}, "density_g_per_cm3": 2.11, "r²SCAN_permittivity_at_Γ_as_a_median_of_three_cells": {"static": 3.62, "optical": 2.11}, "gap_at_Γ_eV": {"r²SCAN": 6.36, "r²SCAN+rVV10": 6.22, "PBEsol": 5.68, "HSE06": 7.48, "DD-PBE0": 10.54}}, "definitions": "An energy of solution is that of moving one atom from its own crystal (bcc Mo, relaxed in each semilocal method on a dense mesh), or from the vacuum, to the lowest site found in a cell. Any electrons go to or from the middle of that method's gap. A real contact sets another Fermi level, and each eV higher adds the charge × 1 eV, so a negative energy needn't mean that the metal dissolves. A charge is the whole cell's, and needn't be the guest's oxidation state. Its images are corrected by Kumagai and Oba's scheme. Charges from 0 to +3 were tried. A learned potential relaxed over 100 starts in a cell, in its voids and its bonds, and at each charge r²SCAN relaxed the lowest few and some others. The guest replaces no atom, so a slow reaction with the film could end lower. A charge has values only if r²SCAN leaves no loose electron, hole or spin in the film in at least half of the cells, though the film's own bonds may take up or give a pair of electrons. A level under 0 or over the gap lies in a band. Two of the film's atoms count as bonded up to 0.33 Å over their covalent radii's sum, unless both are Si, Ge, B or P and they share two or more N, O or C neighbours. A bond is listed as broken or made only if their distance also changes by over 0.5 Å, and a metal's contacts with metals, Si or Ge aren't listed.", "stablest_charge_at_mid-gap": {"r²SCAN": "+1", "r²SCAN+rVV10": "+1", "PBEsol": "+1", "HSE06": "+1", "DD-PBE0": "+1"}, "its_mean_energy_of_solution_eV": {"from_its_crystal": {"r²SCAN": 4.31, "r²SCAN+rVV10": 4.27, "PBEsol": 5.63}, "from_the_free_atom": {"r²SCAN": -1.3, "r²SCAN+rVV10": -1.72, "PBEsol": -1.48, "HSE06": -1.38, "DD-PBE0": -1.83}}, "references'_moments_μB": {"the_free_atom": 6.0}, "mean_charge_levels_over_the_valence_edge_eV": {"r²SCAN": {"+3/+2": -0.2, "+2/+1": 1.92, "+1/0": 3.86}, "r²SCAN+rVV10": {"+3/+2": -0.18, "+2/+1": 1.92, "+1/0": 3.83}, "PBEsol": {"+3/+2": -0.09, "+2/+1": 1.91, "+1/0": 3.11}, "HSE06": {"+3/+2": 0.58, "+2/+1": 2.82, "+1/0": 4.83}, "DD-PBE0": {"+3/+2": 2.22, "+2/+1": 4.63, "+1/0": 7.07}}, "methods_agree_on": {"the_stablest_charge": true, "the_sign_from_its_crystal": true, "the_sign_from_the_free_atom": true}, "by_charge": {"0": {"mean_from_its_crystal_eV": {"r²SCAN": 5.0, "r²SCAN+rVV10": 4.99, "PBEsol": 5.9}, "mean_from_the_free_atom_eV": {"r²SCAN": -0.62, "r²SCAN+rVV10": -0.99, "PBEsol": -1.21, "HSE06": -0.29, "DD-PBE0": -0.04}, "r²SCAN_lowest_sites": {"cell 1": {"from_its_crystal_eV": 4.98, "film's_bonds_changed": {"broken": {"Si–O": 1}}, "neighbours_Å": "O 1.97, O 2.31, Si 2.52", "guest's_Bader_charge_e": 0.95, "cell's_moment_μB": 4.0, "guest's_Hirshfeld_moment_μB": 3.52, "highest_filled_level": {"over_the_film's_valence_edge_eV": 3.11, "share_on_the_guest": 0.7}, "lowest_empty_level": {"over_the_film's_valence_edge_eV": 5.45, "share_on_the_guest": 0.74}, "atoms_within_3.6_Å_of_the_guest_xyz": "O 0.80 -1.73 -0.51; O -0.89 2.09 -0.36; Si 1.06 -0.15 2.29; B 0.60 -2.91 0.09; O 2.79 0.50 -1.08; B -2.10 2.50 0.27; O 1.28 2.55 -1.79; Si -0.29 2.91 -1.69; O 1.10 1.35 2.96; O 2.65 -0.57 2.11; O -0.68 -3.38 0.34"}, "cell 2": {"from_its_crystal_eV": 5.02, "film's_bonds_changed": {"broken": {"Si–O": 1}}, "neighbours_Å": "O 2.00, O 2.49, Si 2.55, O 2.59", "guest's_Bader_charge_e": 1.07, "cell's_moment_μB": 4.0, "guest's_Hirshfeld_moment_μB": 3.55, "highest_filled_level": {"over_the_film's_valence_edge_eV": 3.07, "share_on_the_guest": 0.78}, "lowest_empty_level": {"over_the_film's_valence_edge_eV": 5.84, "share_on_the_guest": 0.71}, "atoms_within_3.6_Å_of_the_guest_xyz": "O -1.58 0.65 -1.03; O -1.40 -2.03 0.35; Si 0.95 2.03 -1.22; O 1.75 -1.32 1.39; O -1.13 -1.26 2.52; B -2.33 -1.93 -0.68; B -1.61 -2.25 1.71; O 3.29 -0.43 -0.46; Si 3.13 -0.44 1.13; O 2.81 1.04 1.66; O 0.47 1.99 -2.82; O -1.93 -2.28 -1.92; Si -2.62 1.63 -1.76; O 2.61 2.00 -1.40"}}}, "+1": {"mean_from_its_crystal_eV": {"r²SCAN": 4.31, "r²SCAN+rVV10": 4.27, "PBEsol": 5.63}, "mean_from_the_free_atom_eV": {"r²SCAN": -1.3, "r²SCAN+rVV10": -1.72, "PBEsol": -1.48, "HSE06": -1.38, "DD-PBE0": -1.83}, "r²SCAN_lowest_sites": {"cell 1": {"from_its_crystal_eV": 4.42, "charge_correction_in_that_eV": 0.45, "film's_bonds_changed": "none", "neighbours_Å": "O 2.24, O 2.29", "guest's_Bader_charge_e": 0.88, "cell's_moment_μB": 5.0, "guest's_Hirshfeld_moment_μB": 4.5, "highest_filled_level": {"over_the_film's_valence_edge_eV": 1.9, "share_on_the_guest": 0.79}, "lowest_empty_level": {"over_the_film's_valence_edge_eV": 4.86, "share_on_the_guest": 0.39}, "atoms_within_3.6_Å_of_the_guest_xyz": "O 1.26 1.85 -0.13; O -1.81 -1.39 -0.07; O -0.24 -0.97 -2.64; Si -3.03 -0.35 -0.57; O -3.06 0.90 0.44; O -0.34 2.37 -2.20; Si 1.10 2.70 -1.57; O -2.60 0.06 -2.09; Si 1.77 2.49 1.34; O -0.09 -3.37 -0.35; O 0.46 2.59 2.26; Si -1.66 -3.06 -0.22"}, "cell 2": {"from_its_crystal_eV": 4.21, "charge_correction_in_that_eV": 0.45, "film's_bonds_changed": "none", "neighbours_Å": "O 2.20, O 2.20", "guest's_Bader_charge_e": 0.88, "cell's_moment_μB": 5.0, "guest's_Hirshfeld_moment_μB": 4.52, "highest_filled_level": {"over_the_film's_valence_edge_eV": 1.86, "share_on_the_guest": 0.81}, "lowest_empty_level": {"over_the_film's_valence_edge_eV": 4.82, "share_on_the_guest": 0.45}, "atoms_within_3.6_Å_of_the_guest_xyz": "O -0.48 -0.02 2.15; O 0.83 -0.25 -2.02; O 2.57 -1.14 -0.43; B 0.70 0.33 2.87; Si 2.40 -0.87 -2.02; Si -1.57 -1.15 2.70; O 1.71 -0.56 2.82; O -1.55 -0.12 -3.01; Si -0.02 0.02 -3.43; O -2.86 -0.96 1.77"}}}, "+2": {"mean_from_its_crystal_eV": {"r²SCAN": 5.57, "r²SCAN+rVV10": 5.46, "PBEsol": 6.56}, "mean_from_the_free_atom_eV": {"r²SCAN": -0.04, "r²SCAN+rVV10": -0.53, "PBEsol": -0.55, "HSE06": -0.46, "DD-PBE0": -1.2}, "r²SCAN_lowest_sites": {"cell 1": {"from_its_crystal_eV": 5.64, "charge_correction_in_that_eV": 1.75, "film's_bonds_changed": "none", "neighbours_Å": "O 2.14, O 2.21, O 2.28, O 2.29", "guest's_Bader_charge_e": 1.5, "cell's_moment_μB": 4.0, "guest's_Hirshfeld_moment_μB": 3.58, "highest_filled_level": {"over_the_film's_valence_edge_eV": -0.84, "share_on_the_guest": 0.78}, "lowest_empty_level": {"over_the_film's_valence_edge_eV": 2.12, "share_on_the_guest": 0.69}, "atoms_within_3.6_Å_of_the_guest_xyz": "O 0.82 1.91 -0.52; O -0.67 -2.10 -0.03; O -1.33 1.13 1.47; O 1.86 -0.23 -1.31; Si 2.28 1.37 -1.13; O -2.02 -1.23 1.92; B 0.01 3.11 -0.56; Si -2.73 0.18 1.64; O 0.60 -2.13 -2.34; Si -1.49 -2.63 1.37; Si -0.29 -3.06 -1.36; Si -0.97 2.70 1.97; O -3.51 0.22 0.23; Si 2.11 -1.54 -2.36; O -0.56 3.46 0.60"}, "cell 2": {"from_its_crystal_eV": 5.51, "charge_correction_in_that_eV": 1.77, "film's_bonds_changed": "none", "neighbours_Å": "O 2.19, O 2.23, O 2.24, O 2.38, O 2.55", "guest's_Bader_charge_e": 1.51, "cell's_moment_μB": 4.0, "guest's_Hirshfeld_moment_μB": 3.51, "highest_filled_level": {"over_the_film's_valence_edge_eV": -0.27, "share_on_the_guest": 0.76}, "lowest_empty_level": {"over_the_film's_valence_edge_eV": 2.39, "share_on_the_guest": 0.69}, "atoms_within_3.6_Å_of_the_guest_xyz": "O 1.65 0.30 1.40; O -1.52 -0.35 -1.60; O 0.99 -1.90 -0.63; O -1.13 1.90 0.89; O -2.39 -0.35 0.80; B 2.74 0.62 0.56; Si -2.37 1.05 1.69; Si -2.96 -0.45 -0.75; O 3.05 -0.26 -0.42; O -0.54 -2.81 1.29; O -0.02 -0.22 3.16; Si 2.49 -1.47 -1.33; B -1.26 -0.81 -2.95; Si 0.68 -3.27 0.32; Si 1.58 -0.17 3.02"}}}, "+3": {"mean_from_its_crystal_eV": {"r²SCAN": 8.96, "r²SCAN+rVV10": 8.75, "PBEsol": 9.49}, "mean_from_the_free_atom_eV": {"r²SCAN": 3.34, "r²SCAN+rVV10": 2.77, "PBEsol": 2.38, "HSE06": 2.7, "DD-PBE0": 1.85}, "r²SCAN_lowest_sites": {"cell 1": {"from_its_crystal_eV": 9.18, "charge_correction_in_that_eV": 3.91, "film's_bonds_changed": "none", "neighbours_Å": "O 2.09, O 2.10, O 2.12, O 2.14, O 2.21, O 2.66", "guest's_Bader_charge_e": 1.97, "cell's_moment_μB": 3.0, "guest's_Hirshfeld_moment_μB": 2.55, "lowest_empty_level": {"over_the_film's_valence_edge_eV": -0.23, "share_on_the_guest": 0.69}, "atoms_within_3.6_Å_of_the_guest_xyz": "O 1.58 0.71 -1.17; O -1.12 -1.38 -1.11; O 0.96 -0.92 1.66; O -1.30 -0.10 1.70; O -0.74 0.89 -1.88; O -1.31 2.10 0.99; Si -1.94 -0.24 -2.08; Si 0.70 1.75 -2.16; B -1.72 1.24 1.96; Si -0.31 -0.95 2.76; O 3.18 -0.48 0.43; Si 2.61 -1.39 1.64; Si 3.23 0.26 -0.99; Si -1.33 -3.04 -0.70; O -3.23 0.14 -1.22; O 0.50 3.13 -1.44; O -1.69 -3.00 0.85"}, "cell 2": {"from_its_crystal_eV": 8.74, "charge_correction_in_that_eV": 3.93, "film's_bonds_changed": "none", "neighbours_Å": "O 2.17, O 2.17, O 2.17, O 2.18, O 2.26, O 2.37", "guest's_Bader_charge_e": 1.98, "cell's_moment_μB": 3.0, "guest's_Hirshfeld_moment_μB": 2.64, "lowest_empty_level": {"over_the_film's_valence_edge_eV": -0.03, "share_on_the_guest": 0.78}, "atoms_within_3.6_Å_of_the_guest_xyz": "O 0.88 -1.89 -0.60; O -1.38 -0.34 -1.64; O 1.54 0.47 1.46; O -2.04 -0.28 0.70; O 2.14 0.21 -0.70; O -1.02 1.94 0.88; B 2.50 0.87 0.51; Si -2.84 -0.45 -0.80; Si 2.30 -1.33 -1.38; Si -2.24 1.09 1.68; O -0.58 -2.81 1.34; O 0.01 -0.31 3.23; B -1.18 -0.82 -3.02; Si 0.61 -3.29 0.35; Si 1.60 -0.13 3.05"}}}}, "run_times": ["the guest's starting places, by geometry alone, 2 runs: 14 to 16 s each on 4 vCPUs (AMD EPYC).", "relaxations with a learned potential, and not DFT, 16 runs (111 atoms): 7 to 30 s each on one shared H100.", "relaxations at each charge, in r²SCAN at the searches' cutoff, in our DFT code, 2 runs (111 atoms): 7,424 to 10,043 s each on 16 vCPUs (Intel Xeon).", "single points in r²SCAN, then r²SCAN+rVV10, then PBEsol, with the search for lower states, in our DFT code, 10 runs (110 to 111 atoms): 58 to 718 s each on 8 vCPUs (AMD EPYC, Intel Xeon).", "single points in HSE06, then DD-PBE0, with the search for lower states, in our DFT code, 2 runs (110 atoms): 16 to 19 s each on one H200.", "single points in HSE06, then DD-PBE0, with the search for lower states, in our DFT code, 8 runs (111 atoms): 30 to 43 s each on one H100.", "relaxations of the film with the guest taken out, in r²SCAN at the searches' cutoff, in our DFT code, 2 runs (110 atoms): 1,372 to 1,644 s each on 4 vCPUs (Intel Xeon).", "the free atom in r²SCAN, in our DFT code (1 atoms): 24 s on 8 vCPUs (AMD EPYC).", "the free atom in r²SCAN+rVV10, in our DFT code (1 atoms): 32 s on 8 vCPUs (AMD EPYC).", "the free atom in PBEsol, in our DFT code (1 atoms): 15 s on 8 vCPUs (AMD EPYC).", "the free atom in HSE06, in our DFT code (1 atoms): 23 s on 8 vCPUs (AMD EPYC).", "the free atom in DD-PBE0, in our DFT code (1 atoms): 33 s on 8 vCPUs (AMD EPYC).", "the guest's own crystal, relaxed in r²SCAN, in our DFT code (1 atoms): 11 s on 8 vCPUs (AMD EPYC).", "the guest's own crystal, relaxed in r²SCAN+rVV10, in our DFT code (1 atoms): 14 s on 8 vCPUs (AMD EPYC).", "the guest's own crystal, relaxed in PBEsol, in our DFT code (1 atoms): 8 s on 8 vCPUs (AMD EPYC)."]}